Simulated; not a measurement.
{"formula": "Y3FeAg", "space_group": "P2_1/m", "property": "electric field gradients and quadrupole couplings", "method": {"name": "r²SCAN", "program": "dft", "known_error": "In our tests on 74 crystals, none a known magnet or with a U, 83 quadrupole couplings lay typically 10% from the measured ones, but small ones can be far off, and in four salts with nearly degenerate d orbitals Fe's Mössbauer splittings were mostly 1.6 to 3 times too large."}, "notes": ["The gradients are for atoms at rest. Vzz is the tensor's principal value of largest size. A site's number counts its element's sites in the structure's order.", "The gradients are those of the magnetic state, whose order, uneven filling of the orbitals or slight distortion can give a site a gradient or an asymmetry that the structure's symmetry forbids. Where it makes a site's atoms differ, the largest is given.", "The remaining notes are on the crystal's structure and ground state.", "r²SCAN puts the magnetic metals Cr, Fe and Co too low in energy beside many of their compounds, so one that has been made can seem unstable, most of all where that element is among its competing phases.", "r²SCAN can give a metal moments that are too large, or that the real one lacks, and can choose the wrong order."], "caution": "Some of these results are doubtful; see the notes after them.", "values": {"sites": {"Y1": {"Vzz_1e21_V_per_m2": -5.43, "asymmetry": 0.12}, "Y2": {"Vzz_1e21_V_per_m2": 3.36, "asymmetry": 1.0}, "Y3": {"Vzz_1e21_V_per_m2": 2.18, "asymmetry": 0.56}, "Fe": {"Vzz_1e21_V_per_m2": -3.7, "asymmetry": 0.26}, "Ag": {"Vzz_1e21_V_per_m2": 5.02, "asymmetry": 0.84, "Vzz_axis": "along b"}}}, "structure": {"cell": {"a": 8.472, "b": 3.701, "c": 8.568, "beta": 109.3}, "sites": [["Y", "2e", 0.0603, 0.25, 0.1881], ["Y", "2e", 0.5905, 0.25, 0.8393], ["Y", "2e", 0.7722, 0.25, 0.4329], ["Fe", "2e", 0.4159, 0.25, 0.4319], ["Ag", "2e", 0.2277, 0.25, 0.8596]], "relaxed_in": "r²SCAN", "starting_structure": "a calculated one from the Alexandria database"}, "ground_state": {"method": "r²SCAN", "program": "dft", "energy_above_hull_meV_per_atom": 61, "magnetic_order": "antiferromagnetic"}, "notes_on_the_results": {"notes": ["By Löwdin's projections, Ag's d orbitals hold 9.73 electrons, and dxy + dx²−y² − (dxz + dyz)/2 − dz² is −0.01, with z along the axis of Vzz. These counts move charge from anions to cations, so they compare only between sites with like neighbours, and to about 0.03 electron. A positive imbalance makes Vzz more positive, but uneven p orbitals, which aren't counted, often outweigh it.", "At Y1, Y2, Y3 and Fe, a coarser mesh of k-points may change the gradient by up to a quarter, or by 0.04 × 10²¹ V/m² where it is small.", "Where the asymmetry is near 1, Vzz's sign and axis say little.", "The remaining notes are on the crystal's structure and ground state.", "Against the structure on which the magnetic orders were first compared, the lowest one's relaxation strains the crystal by up to 1.7% and shifts atoms by up to 0.09 Å."]}, "run_times": {"this_property": ["r²SCAN single point with electric field gradients, 2 runs (20 atoms, spin-polarised): 1.7 min (195 k-points) and 3.1 min (396 k-points) on 16 vCPUs (AMD EPYC).", "r²SCAN single point (20 atoms, 192 k-points, spin-polarised): 1.9 min on 16 vCPUs (AMD EPYC).", "Together these used 1.8 vCPU-hours."]}}